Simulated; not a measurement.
{"formula": "VW4Cr3", "space_group": "P4/mmm", "property": "relaxed structure and formation energy", "method": {"name": "r²SCAN", "program": "dft", "known_error": "On alloys and other crystals with few anions or none in our tests, it missed measured formation enthalpies by 0.05 eV per atom and volumes by 1.5% on average. Its competing phases and elements may have used any of our builds. Put on one zero, their energies agreed within 0.13 meV per atom in nine of ten, but about one magnetic run in fifty ended in another state."}, "notes": ["A learned potential took the relaxation's first steps, and DFT finished it. No distortion of lower symmetry was looked for, except any that an order of spins or orbitals brings, so the crystal may be unstable against one.", "The values with spin–orbit coupling rest on a further run, with no atom moved. All the others leave it out.", "The hull is built from a list of measured and predicted phases of these elements, in the same method. Most of those were relaxed by a learned potential and then loosely by DFT, which in a few left the potential's cell as it was.", "In our tests the cohesive energies of 22 transition metals missed by 0.4 eV per atom on average, and a compound carries its elements' errors in proportion.", "The states at the Fermi level are averaged over about 0.1 eV.", "A label such as W1 counts that element's sites, in the structure's order.", "The formation energy is relative to bcc V, bcc W and antiferromagnetic bcc Cr.", "Our list of phases has no other structure of this formula, so none was compared.", "r²SCAN puts the magnetic metals Cr, Fe and Co too low in energy beside many of their compounds, so one that has been made can seem unstable, most of all where that element is among its competing phases. In our tests, the formation energies of CoSb, Co₂P, Zr₂Co, HfCo₂, FeGe, FeSi and Cr₃Si lay about 0.1 to 0.2 eV per atom above measured ones, but those of Pt's alloys with Cr or Fe (CrPt₃, FePt, FePt₃ and Fe₃Pt) lay about as far below."], "values": {"formation_energy_eV_per_atom": 0.082, "energy_above_hull_meV_per_atom": 132, "cohesive_energy_eV_per_atom": 5.79, "band_gap_eV": 0.0, "states_at_fermi_level_per_eV_per_atom": 0.54, "unenhanced_sommerfeld_coefficient_mJ_per_K2_per_mol_of_atoms": 1.28, "density_g_per_cm3": 14.12, "volume_Å3_per_atom": 13.85, "magnetic_order": "none", "formation_energy_with_spin_orbit_eV_per_atom": 0.09, "band_gap_with_spin_orbit_eV": 0.0, "states_at_fermi_level_with_spin_orbit_per_eV_per_atom": 0.56, "dimensions_of_bonding": 3, "is_polar": false, "nearest_neighbours_Å": {"W–Cr": 2.61, "V–W": 2.65}, "neighbours": {"V": "8 W at 2.65 Å, 4 V at 3.02 Å and 2 Cr at 3.06 Å", "W1": "4 Cr at 2.61 Å, 4 V at 2.65 Å and 6 W (1 at 3.00, 4 at 3.02 and 1 at 3.12 Å)", "W2": "8 Cr (4 at 2.61 and 4 at 2.62 Å) and 6 W (2 at 3.00 and 4 at 3.02 Å)", "Cr1": "8 W at 2.61 Å and 6 Cr (2 at 3.01 and 4 at 3.02 Å)", "Cr2": "8 W (4 at 2.61 and 4 at 2.62 Å), 5 Cr (1 at 3.01 and 4 at 3.02 Å) and 1 V at 3.06 Å"}, "lowest_mixture_of_other_formulas": [{"formula": "V2W7", "space_group": "P-3m1", "share_of_atoms": 0.482, "formation_energy_eV_per_atom": -0.087, "structure_is_by_analogy": true}, {"formula": "Cr", "share_of_atoms": 0.375}, {"formula": "VW7", "space_group": "P4/mmm", "share_of_atoms": 0.143, "formation_energy_eV_per_atom": -0.056, "structure_is_from": "OQMD"}], "energy_above_that_mixture_meV_per_atom": 132}, "structure": {"cell": {"a": 3.022, "c": 12.132}, "sites": [["V", "1a", 0, 0, 0], ["W", "2h", 0.5, 0.5, 0.1285], ["W", "2h", 0.5, 0.5, 0.3762], ["Cr", "1b", 0, 0, 0.5], ["Cr", "2g", 0, 0, 0.2519]], "relaxed_in": "r²SCAN", "before_relaxation": {"source": "a calculated one from the Alexandria database", "space_group": "P4/mmm", "cell": {"a": 3.041, "c": 12.204}, "sites": [["V", "1a", 0, 0, 0], ["W", "2h", 0.5, 0.5, 0.1282], ["W", "2h", 0.5, 0.5, 0.3761], ["Cr", "1b", 0, 0, 0.5], ["Cr", "2g", 0, 0, 0.2519]]}}, "notes_on_the_results": {"notes": ["No lower state came from starting with parallel or opposed spins."]}, "run_times": {"relaxation_and_ground_state": ["The learned potential PET-OMat, first guess at the structure, which DFT may not use (8 atoms): 9 s on 4 vCPUs (AMD EPYC).", "r²SCAN single point, 25 runs: from 8 s (8 atoms, 256 k-points, light settings) to 58 s (16 atoms, 128 k-points, spin-polarised, light settings) on 4 vCPUs, summing to 11 min.", "r²SCAN single point, 2 runs (16 atoms, 392 k-points, spin-polarised): 22 to 23 s each on 16 vCPUs (AMD EPYC).", "r²SCAN relaxation (8 atoms, 324 k-points, 4 steps): 18 s on 4 vCPUs (Intel Xeon).", "r²SCAN relaxation, 6 runs: from 11 s (8 atoms, 768 k-points, 4 steps) to 63 s (16 atoms, 144 k-points, spin-polarised, 10 steps) on 16 vCPUs (AMD EPYC), summing to 2.7 min.", "r²SCAN single point, 5 runs (spin-polarised, light settings): from 37 s (8 atoms, 256 k-points) to 97 s (16 atoms, 128 k-points) on 4 vCPUs, summing to 6.0 min.", "r²SCAN single point with band energies (8 atoms, 392 k-points, bands at 196 k-points): 24 s on 4 vCPUs (AMD EPYC).", "r²SCAN single point with density of states (8 atoms, 200 k-points, 1,600-point k-mesh for the density of states): 24 s on 4 vCPUs (Intel Xeon).", "r²SCAN+SOC single point with density of states (8 atoms, 200 k-points, 1,600-point k-mesh for the density of states): 21 s on 16 vCPUs (AMD EPYC).", "Together these used 2.2 vCPU-hours."]}}